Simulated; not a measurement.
{"material": "amorphous BaO on InGaAs₂", "family": "amorphous insulators on silicon, germanium and other cubic channels", "design": {"channel": "InGaAs2", "host": "Ba", "guest": null, "share": 0.3, "nitrogen": 0}, "what": "one periodic stack of amorphous BaO and InGaAs₂(001), with two interfaces", "formula": "Ba61Ga24In24As40O73", "method": "A stack is periodic, with two abrupt interfaces on InGaAs₂(001), and has no native oxide, interlayer, hydrogen or fixed charge. Both of the channel's faces end in Ga and In. The insulator has just enough extra anions to take the electrons of the faces' cut bonds. The channel is an unstrained, ordered cell of eight atoms, and not a random alloy. The insulator was melted and quenched between the faces by the learned potential PET-MAD, with every mass set to 25 u, under restraints that keep the channel whole, its back bonds free of anions, the anions apart and the film unpolarised. Then r²SCAN relaxed it for up to about eight steps at one k-point, with the channel's inner planes held, and lined up the two sides by the potentials at their atoms. The insulator's edges are medians over 6 cells of the glass alone, which PET-MAD quenched and r²SCAN relaxed. They are from PBE0 with 1/ε∞ of exact exchange, in one snapshot of PET-MAD's zero-point and 300 K vibrations. The channel's edges are HSE06's at r²SCAN's lattice, with the valence edge raised as spin–orbit coupling raises r²SCAN's. The code is our DFT code, but for the channel's lattice and spin–orbit shift and the glass's ε∞, which are VASP's.", "check_against_measurements": {"summary": "This method failed its check, against internal photoemission from one group on 12 channels and photoemission from seven groups on silicon. Between channels, a change in the insulator's conduction edge over the channel's valence edge was 0.68 eV off (root mean square), where 0.5 was allowed and predicting no change gives 0.70. A change of insulator was 0.69 eV off for electrons, against 0.64, and 0.87 for holes, against 0.92. Without silica, both were about twice as far off as predicting no change. Against internal photoemission, the conduction edges of insulators other than silica lay 0.5 eV too low on silicon, on average, and 0.5 eV too high on germanium. Barriers for holes were 0.7 eV too high on average, and Al₂O₃'s and HfO₂'s on silicon 0.9 to 2.3 eV too high. Nine of the alloy channels weren't compared, SiGe among them. The channel's gap, which the barrier for electrons subtracts, is unchecked, as are the density, the permittivity and the bonds.", "properties": {}}, "caveats": ["The potential feels no long-range field, and it sets where the ions near the interface end up, and so the interface's dipole. Melting eight pairs again in r²SCAN moved their mean barriers by up to 0.7 eV, and the standard errors leave that out.", "A stack has a gap if r²SCAN gives it over 0.3 eV at its one k-point. The others are averaged in, and the mean is unsound if they are the majority.", "By our own rule, a cell is partly crystallised if its cations' strongest Bragg peak is over half a perfect crystal's. Glassy ones have 0.15 to 0.4 of it, and some lie between.", "The hybrid's gaps of these glasses can miss those of real films by about 2 eV either way. Silica's is 9.9 eV against a measured 8.9 (Afanas'ev and Stesmans, 2000)."], "this_stack": {"electron_barrier_ev": 1.815, "hole_barrier_ev": 1.361, "r2scan_gap_at_one_k_point_ev": 1.525}, "mean_of_all_stacks": {"electron_barrier_ev": 1.873, "hole_barrier_ev": 1.303, "percent_with_a_gap": 100.0}, "partly_crystallised": false, "strongest_bragg_peak_of_the_cations": 0.308, "mean_atom_of_the_channel_faces": {"bonds_to_insulator_anions": 2.0, "bonds_to_insulator_cations": 0.0, "bonds_along_the_face": 0.0, "share_with_under_four_bonds": 0.0}, "largest_force_left_ev_angstrom": 0.253, "quench_ps": 14.1, "structure_from_learned_potential": {"lattice_angstrom": [[11.782, 0.0, 0.0], [0.0, 11.782, 0.0], [0.0, 0.0, 39.733]], "sites_fractional": [["Ga", 0.0089, 0.0167, 0.3676], ["In", 0.2347, 0.2263, 0.3678], ["Ga", 0.0192, 0.513, 0.3752], ["In", 0.2345, 0.7401, 0.3724], ["Ga", 0.5164, 0.0079, 0.3734], ["In", 0.7279, 0.2385, 0.3655], ["Ga", 0.5113, 0.5228, 0.3739], ["In", 0.7358, 0.7419, 0.3729], ["As", 0.1143, 0.376, 0.3353], ["As", 0.3902, 0.1197, 0.3345], ["As", 0.1097, 0.8717, 0.3342], ["As", 0.3836, 0.6306, 0.3358], ["As", 0.6025, 0.3814, 0.334], ["As", 0.8855, 0.1333, 0.3317], ["As", 0.6129, 0.873, 0.3348], ["As", 0.8859, 0.6244, 0.3378], ["Ga", 0.0021, 0.2547, 0.2956], ["In", 0.2493, 0.9971, 0.2972], ["Ga", 0.9968, 0.7469, 0.297], ["In", 0.2513, 0.5005, 0.2975], ["Ga", 0.4975, 0.2496, 0.2962], ["In", 0.7488, 0.9986, 0.2969], ["Ga", 0.4989, 0.75, 0.2967], ["In", 0.7507, 0.5008, 0.2979], ["As", 0.1151, 0.125, 0.2595], ["As", 0.385, 0.375, 0.2595], ["As", 0.1151, 0.625, 0.2595], ["As", 0.385, 0.875, 0.2595], ["As", 0.6151, 0.125, 0.2595], ["As", 0.885, 0.375, 0.2595], ["As", 0.6151, 0.625, 0.2595], ["As", 0.885, 0.875, 0.2595], ["Ga", 0.0, 0.0, 0.2224], ["In", 0.25, 0.25, 0.2224], ["Ga", 0.0, 0.5, 0.2224], ["In", 0.25, 0.75, 0.2224], ["Ga", 0.5, 0.0, 0.2224], ["In", 0.75, 0.25, 0.2224], ["Ga", 0.5, 0.5, 0.2224], ["In", 0.75, 0.75, 0.2224], ["As", 0.1151, 0.375, 0.1853], ["As", 0.385, 0.125, 0.1853], ["As", 0.1151, 0.875, 0.1853], ["As", 0.385, 0.625, 0.1853], ["As", 0.6151, 0.375, 0.1853], ["As", 0.885, 0.125, 0.1853], ["As", 0.6151, 0.875, 0.1853], ["As", 0.885, 0.625, 0.1853], ["Ga", 0.0, 0.25, 0.1483], ["In", 0.25, 0.0, 0.1483], ["Ga", 0.0, 0.75, 0.1483], ["In", 0.25, 0.5, 0.1483], ["Ga", 0.5, 0.25, 0.1483], ["In", 0.75, 0.0, 0.1483], ["Ga", 0.5, 0.75, 0.1483], ["In", 0.75, 0.5, 0.1483], ["As", 0.1151, 0.125, 0.1112], ["As", 0.385, 0.375, 0.1112], ["As", 0.1151, 0.625, 0.1112], ["As", 0.385, 0.875, 0.1112], ["As", 0.6151, 0.125, 0.1112], ["As", 0.885, 0.375, 0.1112], ["As", 0.6151, 0.625, 0.1112], ["As", 0.885, 0.875, 0.1112], ["Ga", 0.0043, 0.9978, 0.0735], ["In", 0.2491, 0.249, 0.0735], ["Ga", 0.9987, 0.5033, 0.0741], ["In", 0.2532, 0.7476, 0.0722], ["Ga", 0.4988, 0.0035, 0.0741], ["In", 0.7531, 0.246, 0.0731], ["Ga", 0.5018, 0.499, 0.0733], ["In", 0.7508, 0.7479, 0.073], ["As", 0.1154, 0.3814, 0.0365], ["As", 0.3841, 0.1252, 0.0345], ["As", 0.1209, 0.8766, 0.0336], ["As", 0.395, 0.6266, 0.0333], ["As", 0.6148, 0.37, 0.0357], ["As", 0.891, 0.1206, 0.0356], ["As", 0.6192, 0.885, 0.0367], ["As", 0.8836, 0.6212, 0.034], ["Ga", 0.9892, 0.2641, 0.0006], ["In", 0.2756, 0.9818, 0.9955], ["Ga", 0.9904, 0.761, 0.9983], ["In", 0.2697, 0.481, 0.9992], ["Ga", 0.4895, 0.2599, 0.9971], ["In", 0.7696, 0.9835, 0.9977], ["Ga", 0.503, 0.7733, 0.9984], ["In", 0.7598, 0.4767, 0.998], ["O", 0.5187, 0.002, 0.5614], ["O", 0.4536, 0.73, 0.4973], ["O", 0.9607, 0.9385, 0.5645], ["O", 0.6421, 0.0638, 0.7666], ["Ba", 0.2728, 0.2407, 0.9405], ["Ba", 0.01, 0.4805, 0.9466], ["Ba", 0.2304, 0.4745, 0.8768], ["O", 0.004, 0.5118, 0.7201], ["Ba", 0.0376, 0.0459, 0.5129], ["Ba", 0.1141, 0.8155, 0.6006], ["Ba", 0.07, 0.5322, 0.5855], ["Ba", 0.3493, 0.2762, 0.8118], ["Ba", 0.9025, 0.7472, 0.5281], ["Ba", 0.9572, 0.2277, 0.4225], ["Ba", 0.8724, 0.2608, 0.6047], ["O", 0.2593, 0.6768, 0.5678], ["Ba", 0.2526, 0.0357, 0.872], ["Ba", 0.7435, 0.9963, 0.4322], ["O", 0.0223, 0.2172, 0.6437], ["Ba", 0.1594, 0.1447, 0.6005], ["Ba", 0.8984, 0.6499, 0.6573], ["O", 0.3439, 0.4129, 0.761], ["O", 0.7231, 0.3417, 0.7239], ["Ba", 0.4997, 0.5429, 0.943], ["Ba", 0.7156, 0.5423, 0.5842], ["Ba", 0.9193, 0.3287, 0.6938], ["Ba", 0.474, 0.9372, 0.764], ["O", 0.9795, 0.4484, 0.4156], ["O", 0.3954, 0.3731, 0.9806], ["O", 0.8291, 0.4582, 0.8071], ["Ba", 0.0045, 0.7853, 0.428], ["Ba", 0.8225, 0.9472, 0.7585], ["O", 0.164, 0.5911, 0.8226], ["Ba", 0.3899, 0.4933, 0.6002], ["O", 0.1599, 0.9068, 0.819], ["O", 0.3508, 0.112, 0.7725], ["Ba", 0.0129, 0.0238, 0.9456], ["O", 0.8696, 0.3459, 0.9825], ["O", 0.2601, 0.4518, 0.4912], ["O", 0.7612, 0.2513, 0.8734], ["Ba", 0.5067, 0.5122, 0.5036], ["Ba", 0.5089, 0.2539, 0.4242], ["Ba", 0.3303, 0.2698, 0.6698], ["O", 0.5069, 0.9596, 0.8745], ["Ba", 0.4517, 0.7926, 0.5659], ["Ba", 0.9503, 0.9042, 0.8461], ["O", 0.8013, 0.4414, 0.6361], ["Ba", 0.6796, 0.4197, 0.8479], ["O", 0.6206, 0.6201, 0.3896], ["Ba", 0.7133, 0.2715, 0.5072], ["O", 0.1003, 0.6443, 0.6409], ["O", 0.5358, 0.1998, 0.4836], ["O", 0.2867, 0.2512, 0.4167], ["Ba", 0.6164, 0.4342, 0.6759], ["O", 0.1249, 0.6151, 0.3905], ["O", 0.3821, 0.8506, 0.9795], ["O", 0.5736, 0.6789, 0.6037], ["O", 0.0387, 0.8355, 0.4863], ["Ba", 0.1304, 0.4496, 0.7741], ["Ba", 0.8442, 0.2458, 0.7777], ["Ba", 0.5359, 0.1846, 0.5977], ["Ba", 0.7636, 0.5043, 0.4297], ["O", 0.7445, 0.0306, 0.9486], ["Ba", 0.5766, 0.7654, 0.8605], ["O", 0.2445, 0.015, 0.9444], ["O", 0.2641, 0.7968, 0.4205], ["O", 0.8852, 0.8617, 0.9813], ["O", 0.1237, 0.1027, 0.3858], ["O", 0.0389, 0.7009, 0.9582], ["O", 0.7091, 0.4712, 0.4884], ["O", 0.3292, 0.2722, 0.6038], ["O", 0.0652, 0.2681, 0.7974], ["Ba", 0.6687, 0.085, 0.6854], ["O", 0.5685, 0.2848, 0.8147], ["O", 0.0238, 0.4571, 0.8857], ["Ba", 0.7319, 0.2448, 0.937], ["O", 0.8981, 0.6693, 0.59], ["O", 0.2938, 0.7126, 0.724], ["O", 0.7177, 0.5064, 0.9479], ["O", 0.4742, 0.97, 0.4168], ["O", 0.5484, 0.403, 0.5597], ["Ba", 0.1114, 0.7665, 0.7644], ["Ba", 0.2463, 0.46, 0.4281], ["Ba", 0.2561, 0.0222, 0.434], ["O", 0.934, 0.9859, 0.4069], ["Ba", 0.9407, 0.6009, 0.8416], ["O", 0.3835, 0.466, 0.6614], ["Ba", 0.2072, 0.5628, 0.6892], ["O", 0.1151, 0.9347, 0.7244], ["Ba", 0.3041, 0.272, 0.5256], ["O", 0.9008, 0.1867, 0.4809], ["Ba", 0.9903, 0.0086, 0.6769], ["Ba", 0.476, 0.7501, 0.4331], ["O", 0.0452, 0.044, 0.8855], ["O", 0.5253, 0.2258, 0.6673], ["Ba", 0.6036, 0.7664, 0.67], ["Ba", 0.6534, 0.098, 0.8381], ["Ba", 0.8104, 0.5768, 0.7526], ["O", 0.9024, 0.1259, 0.7237], ["Ba", 0.0281, 0.3947, 0.4998], ["O", 0.8622, 0.0522, 0.8121], ["Ba", 0.2487, 0.732, 0.9406], ["Ba", 0.4536, 0.6032, 0.7528], ["Ba", 0.2931, 0.8989, 0.6898], ["O", 0.5161, 0.9323, 0.6989], ["O", 0.7489, 0.2922, 0.4145], ["O", 0.577, 0.7373, 0.9592], ["Ba", 0.9893, 0.2467, 0.8599], ["O", 0.1846, 0.9669, 0.6378], ["O", 0.0861, 0.2806, 0.5482], ["O", 0.481, 0.7431, 0.8025], ["O", 0.7719, 0.7849, 0.4222], ["O", 0.3866, 0.6499, 0.8923], ["Ba", 0.5416, 0.252, 0.7518], ["O", 0.2593, 0.0813, 0.4976], ["O", 0.4569, 0.477, 0.4149], ["Ba", 0.7882, 0.7231, 0.9369], ["O", 0.0665, 0.2301, 0.9621], ["O", 0.9088, 0.7501, 0.7818], ["O", 0.8099, 0.858, 0.6598], ["Ba", 0.3003, 0.7452, 0.8356], ["O", 0.6352, 0.1019, 0.3849], ["O", 0.0287, 0.583, 0.5253], ["O", 0.5245, 0.1935, 0.957], ["O", 0.2583, 0.2518, 0.8751], ["O", 0.6366, 0.6198, 0.7124], ["O", 0.7376, 0.1148, 0.6203], ["Ba", 0.7766, 0.9193, 0.599], ["Ba", 0.1355, 0.0757, 0.7738], ["Ba", 0.2152, 0.6807, 0.5054], ["O", 0.7924, 0.7354, 0.8745], ["Ba", 0.5274, 0.9798, 0.9373], ["Ba", 0.4626, 0.0094, 0.5023], ["O", 0.2339, 0.5122, 0.9482]]}, "structure_after_r2scan": {"lattice_angstrom": [[11.782, 0.0, 0.0], [0.0, 11.782, 0.0], [0.0, 0.0, 39.733]], "sites_fractional": [["Ga", 0.011, 0.0146, 0.3688], ["In", 0.2363, 0.2228, 0.3695], ["Ga", 0.0195, 0.5146, 0.3754], ["In", 0.2352, 0.7394, 0.3745], ["Ga", 0.513, 0.0074, 0.3708], ["In", 0.7302, 0.2365, 0.3653], ["Ga", 0.5116, 0.5218, 0.3729], ["In", 0.7339, 0.7425, 0.3737], ["As", 0.1156, 0.3742, 0.3361], ["As", 0.3876, 0.1214, 0.3331], ["As", 0.1108, 0.8694, 0.3349], ["As", 0.383, 0.6324, 0.3358], ["As", 0.6049, 0.3804, 0.3335], ["As", 0.8891, 0.1324, 0.332], ["As", 0.6144, 0.8719, 0.3339], ["As", 0.886, 0.6266, 0.3379], ["Ga", 0.0034, 0.2552, 0.2959], ["In", 0.2474, 0.9959, 0.2973], ["Ga", 0.9971, 0.7471, 0.2973], ["In", 0.2512, 0.5003, 0.2982], ["Ga", 0.4981, 0.25, 0.2961], ["In", 0.7507, 0.9999, 0.2972], ["Ga", 0.4991, 0.7498, 0.2966], ["In", 0.7518, 0.5019, 0.2982], ["As", 0.1151, 0.125, 0.2595], ["As", 0.385, 0.375, 0.2595], ["As", 0.1151, 0.625, 0.2595], ["As", 0.385, 0.875, 0.2595], ["As", 0.6151, 0.125, 0.2595], ["As", 0.885, 0.375, 0.2595], ["As", 0.6151, 0.625, 0.2595], ["As", 0.885, 0.875, 0.2595], ["Ga", 0.0, 0.0, 0.2224], ["In", 0.25, 0.25, 0.2224], ["Ga", 0.0, 0.5, 0.2224], ["In", 0.25, 0.75, 0.2224], ["Ga", 0.5, 0.0, 0.2224], ["In", 0.75, 0.25, 0.2224], ["Ga", 0.5, 0.5, 0.2224], ["In", 0.75, 0.75, 0.2224], ["As", 0.1151, 0.375, 0.1853], ["As", 0.385, 0.125, 0.1853], ["As", 0.1151, 0.875, 0.1853], ["As", 0.385, 0.625, 0.1853], ["As", 0.6151, 0.375, 0.1853], ["As", 0.885, 0.125, 0.1853], ["As", 0.6151, 0.875, 0.1853], ["As", 0.885, 0.625, 0.1853], ["Ga", 0.0, 0.25, 0.1483], ["In", 0.25, 0.0, 0.1483], ["Ga", 0.0, 0.75, 0.1483], ["In", 0.25, 0.5, 0.1483], ["Ga", 0.5, 0.25, 0.1483], ["In", 0.75, 0.0, 0.1483], ["Ga", 0.5, 0.75, 0.1483], ["In", 0.75, 0.5, 0.1483], ["As", 0.1151, 0.125, 0.1112], ["As", 0.385, 0.375, 0.1112], ["As", 0.1151, 0.625, 0.1112], ["As", 0.385, 0.875, 0.1112], ["As", 0.6151, 0.125, 0.1112], ["As", 0.885, 0.375, 0.1112], ["As", 0.6151, 0.625, 0.1112], ["As", 0.885, 0.875, 0.1112], ["Ga", 0.0025, 0.9983, 0.0737], ["In", 0.2482, 0.2501, 0.0734], ["Ga", 0.9979, 0.5035, 0.0739], ["In", 0.2512, 0.7491, 0.0726], ["Ga", 0.4983, 0.0034, 0.0741], ["In", 0.7519, 0.2473, 0.0735], ["Ga", 0.4998, 0.5, 0.0737], ["In", 0.75, 0.7492, 0.073], ["As", 0.1126, 0.3804, 0.037], ["As", 0.383, 0.1245, 0.0356], ["As", 0.1164, 0.8762, 0.035], ["As", 0.3914, 0.6262, 0.0352], ["As", 0.6126, 0.3716, 0.0374], ["As", 0.8873, 0.12, 0.0367], ["As", 0.6167, 0.8836, 0.0372], ["As", 0.8824, 0.6219, 0.0347], ["Ga", 0.9837, 0.2632, 0.0015], ["In", 0.2703, 0.9806, 0.9975], ["Ga", 0.9869, 0.7624, 0.9986], ["In", 0.2657, 0.4835, 0.0002], ["Ga", 0.4871, 0.2628, 0.999], ["In", 0.7657, 0.984, 0.9981], ["Ga", 0.4975, 0.7698, 0.9998], ["In", 0.7556, 0.4782, 0.999], ["O", 0.5533, 0.9836, 0.5654], ["O", 0.4585, 0.7482, 0.4998], ["O", 0.9704, 0.9528, 0.5652], ["O", 0.6353, 0.0642, 0.768], ["Ba", 0.2697, 0.2387, 0.9431], ["Ba", 0.0045, 0.4824, 0.9472], ["Ba", 0.2188, 0.4732, 0.8773], ["O", 0.9907, 0.5022, 0.7215], ["Ba", 0.0475, 0.0429, 0.5111], ["Ba", 0.1066, 0.8105, 0.6011], ["Ba", 0.0707, 0.5315, 0.5821], ["Ba", 0.3402, 0.2831, 0.8169], ["Ba", 0.9019, 0.7556, 0.5284], ["Ba", 0.9656, 0.2274, 0.4218], ["Ba", 0.8757, 0.2708, 0.605], ["O", 0.2564, 0.6772, 0.5679], ["Ba", 0.2499, 0.0452, 0.8674], ["Ba", 0.7283, 0.0061, 0.4315], ["O", 0.0234, 0.2186, 0.6449], ["Ba", 0.1387, 0.1309, 0.5986], ["Ba", 0.8889, 0.6483, 0.6542], ["O", 0.3389, 0.4122, 0.7627], ["O", 0.6971, 0.3067, 0.7186], ["Ba", 0.4934, 0.5362, 0.9416], ["Ba", 0.7063, 0.5394, 0.5841], ["Ba", 0.9074, 0.3235, 0.6936], ["Ba", 0.4642, 0.9364, 0.7653], ["O", 0.975, 0.4486, 0.4148], ["O", 0.3924, 0.3755, 0.9834], ["O", 0.8265, 0.4527, 0.8061], ["Ba", 0.9945, 0.7873, 0.4283], ["Ba", 0.8185, 0.9536, 0.7597], ["O", 0.1502, 0.5948, 0.823], ["Ba", 0.3849, 0.5006, 0.6012], ["O", 0.1504, 0.9074, 0.8187], ["O", 0.346, 0.1107, 0.7814], ["Ba", 0.0118, 0.0216, 0.9447], ["O", 0.8658, 0.3485, 0.9845], ["O", 0.2704, 0.4621, 0.4912], ["O", 0.7418, 0.2537, 0.8742], ["Ba", 0.4971, 0.5175, 0.5049], ["Ba", 0.5145, 0.2502, 0.426], ["Ba", 0.3118, 0.2535, 0.6627], ["O", 0.4882, 0.9625, 0.8755], ["Ba", 0.4522, 0.789, 0.5692], ["Ba", 0.9438, 0.9065, 0.8455], ["O", 0.7907, 0.4425, 0.6349], ["Ba", 0.6687, 0.4219, 0.8461], ["O", 0.6187, 0.6201, 0.3893], ["Ba", 0.7282, 0.2614, 0.5037], ["O", 0.0943, 0.6405, 0.641], ["O", 0.5888, 0.1398, 0.4761], ["O", 0.2896, 0.2486, 0.4181], ["Ba", 0.6002, 0.4278, 0.6748], ["O", 0.1235, 0.6161, 0.3919], ["O", 0.378, 0.8512, 0.9822], ["O", 0.5533, 0.657, 0.6078], ["O", 0.0435, 0.8433, 0.4858], ["Ba", 0.1258, 0.4468, 0.7757], ["Ba", 0.7992, 0.2466, 0.7746], ["Ba", 0.5384, 0.1854, 0.5976], ["Ba", 0.7575, 0.4959, 0.4278], ["O", 0.7346, 0.0294, 0.9496], ["Ba", 0.5663, 0.7691, 0.8611], ["O", 0.2393, 0.0133, 0.9471], ["O", 0.2688, 0.7917, 0.4227], ["O", 0.8814, 0.8627, 0.9824], ["O", 0.1289, 0.0963, 0.3873], ["O", 0.0382, 0.7036, 0.959], ["O", 0.6836, 0.4529, 0.4834], ["O", 0.3224, 0.2513, 0.5986], ["O", 0.114, 0.2699, 0.8092], ["Ba", 0.657, 0.093, 0.6861], ["O", 0.5732, 0.2891, 0.8101], ["O", 0.0121, 0.4569, 0.8868], ["Ba", 0.7283, 0.246, 0.9375], ["O", 0.8889, 0.6729, 0.5879], ["O", 0.2785, 0.7, 0.726], ["O", 0.7138, 0.5085, 0.9495], ["O", 0.4719, 0.9638, 0.4135], ["O", 0.534, 0.4041, 0.5592], ["Ba", 0.1062, 0.7686, 0.7649], ["Ba", 0.2518, 0.4609, 0.4279], ["Ba", 0.2654, 0.0177, 0.4361], ["O", 0.9317, 0.987, 0.4073], ["Ba", 0.9303, 0.6, 0.842], ["O", 0.3664, 0.4534, 0.6609], ["Ba", 0.1933, 0.5499, 0.6897], ["O", 0.1203, 0.9358, 0.7245], ["Ba", 0.2958, 0.2796, 0.5335], ["O", 0.9251, 0.2045, 0.4821], ["Ba", 0.9886, 0.0105, 0.6784], ["Ba", 0.484, 0.7518, 0.4336], ["O", 0.0426, 0.0479, 0.8849], ["O", 0.5111, 0.2178, 0.6619], ["Ba", 0.6031, 0.7673, 0.6716], ["Ba", 0.6389, 0.101, 0.8374], ["Ba", 0.8098, 0.5838, 0.7526], ["O", 0.9126, 0.1328, 0.7277], ["Ba", 0.0406, 0.4, 0.4979], ["O", 0.8592, 0.064, 0.8135], ["Ba", 0.249, 0.7355, 0.9406], ["Ba", 0.4461, 0.6012, 0.753], ["Ba", 0.2855, 0.8806, 0.6884], ["O", 0.5017, 0.9273, 0.7005], ["O", 0.7539, 0.2791, 0.415], ["O", 0.5663, 0.7303, 0.9605], ["Ba", 0.9718, 0.244, 0.858], ["O", 0.1723, 0.9663, 0.6381], ["O", 0.0823, 0.3175, 0.5535], ["O", 0.4713, 0.7435, 0.8034], ["O", 0.7643, 0.7864, 0.4231], ["O", 0.3793, 0.6488, 0.8928], ["Ba", 0.5027, 0.2477, 0.7506], ["O", 0.271, 0.084, 0.5027], ["O", 0.459, 0.4704, 0.4132], ["Ba", 0.7775, 0.726, 0.9378], ["O", 0.0578, 0.2262, 0.9631], ["O", 0.8989, 0.7577, 0.7828], ["O", 0.8042, 0.8578, 0.6602], ["Ba", 0.2894, 0.7457, 0.8362], ["O", 0.6257, 0.1073, 0.3829], ["O", 0.026, 0.5923, 0.5221], ["O", 0.5241, 0.1977, 0.9592], ["O", 0.2785, 0.2613, 0.8812], ["O", 0.6335, 0.6115, 0.7126], ["O", 0.7422, 0.1259, 0.6225], ["Ba", 0.7748, 0.9339, 0.5992], ["Ba", 0.1258, 0.0824, 0.7745], ["Ba", 0.2161, 0.6906, 0.5043], ["O", 0.7826, 0.7379, 0.8755], ["Ba", 0.5158, 0.9851, 0.9382], ["Ba", 0.474, 0.996, 0.5073], ["O", 0.2307, 0.5151, 0.9498]]}, "definitions": "The barrier for holes is the channel's valence edge less the insulator's, and that for electrons is the insulator's conduction edge less the channel's. By our own rule, the glass's valence edge passes over one filled level for every 20 anions, which in oxides usually puts it 0.2 to 0.7 eV under the highest, and with nitrogen can put it further. Its conduction edge passes over up to as many empty levels that are spread over fewer than ten atoms.", "run_times": ["r²SCAN and HSE06 on the channel's crystal in our DFT code (8 atoms): 279 s on 16 vCPUs (AMD EPYC).", "melt, quench and vibrations of the glass with PET-MAD, 6 runs (88 atoms): 935 to 1,506 s each on 4 vCPUs (AMD EPYC).", "r²SCAN relaxation of the glass in our DFT code, 6 runs (88 atoms): 201 to 2,735 s each on 16 vCPUs (AMD EPYC, Intel Xeon).", "levels of the glass in our DFT code, once with HSE06 and twice with dielectric-dependent PBE0, 6 runs (88 atoms): 299 to 526 s each on 16 vCPUs (AMD EPYC, Intel Xeon).", "melt and quench of the insulator on the channel with PET-MAD, 10 runs (222 atoms): 567 to 1,236 s each on 16 vCPUs (AMD EPYC, Intel Xeon).", "r²SCAN relaxation of the stack in our DFT code, 10 runs (222 atoms): 486 to 791 s each on 16 vCPUs (AMD EPYC, Intel Xeon)."]}